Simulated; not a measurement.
{"formula": "LaInOSe2", "space_group": "P4/nmm", "property": "refractive index and optical absorption", "method": {"name": "r²SCAN by independent particles, moved to HSE06's gap, without excitons, local fields, phonons or spin–orbit coupling", "program": "dft", "known_error": "In our tests on 54 crystals with direct gaps over 1.2 eV, it missed the refractive index measured below the gap by 3% on average, while Abbe numbers were about a quarter too high, and absorption near the edge was often only half the measured."}, "notes": ["r²SCAN misplaces the f levels of La, so the transitions from or to them are unreliable.", "The onsets share the error of HSE06's gap. In our tests on 150 semiconductors to which it gave 1 to 4 eV, HSE06 missed the measured gap by 0.3 eV on average, and was up to about 1 eV too narrow in ionic ones.", "Coordinates of k are in the reciprocal axes of the conventional cell.", "The remaining notes are on the crystal's structure and ground state.", "The gap in r²SCAN is typically 20 to 30% too narrow, by our tests."], "caution": "Some of these results are doubtful; see the notes after them.", "values": {"refractive_index_at_long_wavelengths": 2.7, "electronic_permittivity": 7.27, "refractive_index_at_589_nm": 3.01, "refractive_index_at_589_nm_by_polarisation": {"across c": 2.96, "along c": 3.1}, "birefringence_at_long_wavelengths": 0.114, "birefringence_at_589_nm": 0.138, "abbe_number": null, "onset_of_direct_absorption_at_1_per_μm_eV": 2.01, "onset_above_band_gap_eV": 0.28, "onset_of_direct_absorption_at_10_per_μm_eV": 3.17, "direct_absorption_at_589_nm_per_μm": 2.1, "efficiency_of_an_ideal_solar_cell_0.5_μm_thick_by_direct_absorption_percent": 19.0}, "structure": {"origin_choice": 2, "cell": {"a": 4.134, "c": 13.49}, "sites": [["La", "2c", 0.25, 0.25, 0.0901], ["In", "2c", 0.25, 0.25, 0.6085], ["O", "2a", 0.75, 0.25, 0], ["Se", "2c", 0.25, 0.25, 0.4129], ["Se", "2c", 0.25, 0.25, 0.7944]], "relaxed_in": "r²SCAN", "starting_structure": "a calculated one, made by putting other elements into a structure from the Materials Project or the Crystallography Open Database and relaxing it with the learned potential PET-OMat"}, "ground_state": {"method": "r²SCAN", "program": "dft", "energy_above_hull_meV_per_atom": 0, "magnetic_order": "none"}, "notes_on_the_results": {"notes": ["Every transition is moved up by 0.54 eV, which makes the least direct gap 1.75 eV, as in HSE06. The band gap in HSE06 is 1.73 eV, and without phonons nothing is absorbed between the two.", "The transition across r²SCAN's least direct gap, at a point near k = (0, 0, 0.19), is forbidden or nearly so: its Kane energy 2|p|²/m is under 0.01 eV. The first transition at that point whose mean Kane energy is 1 eV or more lies 0.37 eV higher.", "Some polarisation reaches 1 per μm at 1.99 eV, and at 2.21 eV all of them do, a spread of 0.22 eV. By axis, it is first reached at 1.99 eV across c and 2.21 eV along c.", "Up to 9 eV, the mean ε₂, smoothed by 0.1 eV, has peaks of 7.6 at 3.6 eV, 11 at 5.1 eV and 6.1 at 7.8 eV.", "Light of 589 nm lies above the direct gap, so the index there is the real part of a complex one, which we haven't tested and which can change fast with the wavelength. The mean index rises by 0.1860 from 656 to 486 nm, for an Abbe number of 10.8, which doesn't count, since the crystal absorbs at or near those wavelengths.", "Sunlight (AM1.5G) offers 21.7 mA/cm² above the band gap of 1.73 eV, of which a film 500 nm thick on a mirror, with no reflection at its front, absorbs 14.6. With only the radiative loss of a perfect absorber with that gap, a film's efficiency would be 19.0%.", "Spin–orbit coupling, which is left out, narrows the least direct gap by 0.15 eV, and may move the onsets by as much."]}, "run_times": {"this_property": ["HSE06 single point with band energies (10 atoms, 98 k-points, bands at 4 k-points): 28 s on 16 vCPUs (AMD EPYC).", "r²SCAN single point with independent-particle optics (10 atoms, 100 k-points, 50-point k-mesh for the optics, 130 bands, k·p interpolation between the k-points): 76 s on 4 vCPUs (AMD EPYC).", "r²SCAN single point with independent-particle optics (10 atoms, 100 k-points, 1 k-point for the optics, 40 empty bands): 15 s on 4 vCPUs (AMD EPYC).", "Together these used 14 vCPU-minutes."]}}